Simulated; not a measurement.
{"formula": "Tl2ZnMnF6", "space_group": "Fm-3m", "property": "electric field gradients and quadrupole couplings", "method": {"name": "r²SCAN+U (U = 1.7 eV on Mn)", "program": "dft", "known_error": "In our tests on 74 crystals, none a known magnet or with a U, 83 quadrupole couplings lay typically 10% from the measured ones, but small ones can be far off, and in four salts with nearly degenerate d orbitals Fe's Mössbauer splittings were mostly 1.6 to 3 times too large."}, "notes": ["The gradients are for atoms at rest. Vzz is the tensor's principal value of largest size. A coupling is the size of eQVzz/h, for the isotope's tabulated quadrupole moment Q (Stone, IAEA, INDC(NDS)-0833, 2021).", "Spin–orbit coupling is left out, which can move the gradients at and beside Tl. In our tests it moved some heavy elements' by next to nothing, and Bi's in Bi₂Se₃ by over half.", "The gradients are those of the magnetic state, whose order, uneven filling of the orbitals or slight distortion can give a site a gradient or an asymmetry that the structure's symmetry forbids. Where it makes a site's atoms differ, the largest is given. An NQR line leaves out the hyperfine field of that order, which would split it.", "The remaining notes are on the crystal's structure and ground state.", "In our tests on five chlorides and bromides, the gap in r²SCAN with a U was up to 1.5 eV too narrow. We have tested no fluoride, whose gap may be several eV too narrow.", "With spin–orbit coupling a gap in r²SCAN+U is usually too narrow, so it needn't be nearer the real one than the gap without.", "r²SCAN+U can choose the wrong magnetic order, or give one to a crystal that really has none."], "values": {"sites": {"Tl": {"Vzz_1e21_V_per_m2": 0.0}, "Zn": {"Vzz_1e21_V_per_m2": 0.005, "asymmetry": 0.0, "isotope": "67Zn", "quadrupole_coupling_size_MHz": 0.015, "highest_NQR_line_MHz": 0.004}, "Mn": {"Vzz_1e21_V_per_m2": 0.011, "asymmetry": 0.0, "isotope": "55Mn", "quadrupole_coupling_size_MHz": 0.089, "highest_NQR_line_MHz": 0.027}, "F": {"Vzz_1e21_V_per_m2": 7.54, "asymmetry": 0.0, "Vzz_axis": "along ⟨100⟩ (along its bonds to Mn and Zn)"}}}, "structure": {"cell": {"a": 8.362}, "sites": [["Tl", "8c", 0.25, 0.25, 0.25], ["Zn", "4a", 0, 0, 0], ["Mn", "4b", 0.5, 0.5, 0.5], ["F", "24e", 0.2451, 0, 0]], "relaxed_in": "r²SCAN+U (U = 1.7 eV on Mn)", "starting_structure": "a calculated one from the Alexandria database"}, "ground_state": {"method": "r²SCAN+U", "program": "dft", "energy_above_hull_meV_per_atom": 0, "magnetic_order": "antiferromagnetic"}, "notes_on_the_results": {"notes": ["Among the atoms of F, Vzz lies along 3 different directions.", "By Löwdin's projections, F's p orbital along the axis of Vzz holds 1.87 electrons, and the two across it 1.92 each on average. These counts move charge from anions to cations, so they compare only between sites with like neighbours, and to about 0.03 electron. In our tests an imbalance of under 0.2 electron followed the gradient poorly."]}, "run_times": {"this_property": ["r²SCAN+U single point with electric field gradients (20 atoms, 216 k-points, spin-polarised): 32 s on 16 vCPUs (Intel Xeon).", "r²SCAN+U single point (20 atoms, 216 k-points, spin-polarised): 37 s on 16 vCPUs (Intel Xeon).", "Together these used 18 vCPU-minutes."]}}